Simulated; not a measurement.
{"formula": "SrRhF6", "space_group": "R-3", "property": "band gap", "method": {"name": "HSE06, without phonons or spin–orbit coupling", "program": "dft", "known_error": "In our one test on a magnet of a 4d or 5d metal HSE06's gap was about 2 eV wider than the measured one, and in 44 magnetic insulators of 3d metals it missed by 0.7 eV on average."}, "notes": ["The least direct gap is taken within one spin.", "An atomic sphere holds only a third to three quarters of a 4d or 5d ion's spin.", "Coordinates of k are in the reciprocal axes of the conventional cell.", "The remaining notes are on the crystal's structure and ground state.", "r²SCAN can choose the wrong magnetic order, or give one to a crystal that really has none."], "caution": "The crystal's structure or ground state is in some doubt; see the notes after the results.", "structure": {"cell": {"a": 5.316, "c": 15.145}, "sites": [["Sr", "3a", 0, 0, 0], ["Rh", "3b", 0, 0, 0.5], ["F", "18f", 0.0284, 0.3039, 0.4254]], "relaxed_in": "r²SCAN", "starting_structure": "a calculated one from the Alexandria database"}, "values": {"band_gap_eV": 2.24, "gap_type": "indirect", "valence_top_at": "zone-boundary point k = (0.5, 0, 0.5)", "conduction_bottom_at": "Γ", "least_direct_gap_eV": 2.37, "least_direct_gap_at": "zone-boundary point k = (0.5, 0, 0.5)", "sizes_of_the_largest_moments_within_atomic_spheres_μB": {"Rh": 0.63}}, "ground_state": {"method": "r²SCAN", "program": "dft", "energy_above_hull_meV_per_atom": 36, "band_gap_eV": 0.37, "magnetic_order": "ferromagnetic", "kind_of_order_is_decided_in_this_method": false}, "notes_on_the_results": {"notes": ["Both edges belong to the minority spin.", "The remaining notes are on the crystal's structure and ground state.", "The crystal lies 36 meV per atom above another structure of this formula, one built by analogy with a form of BaIrF₆, in space group R-3 too but with its atoms arranged differently.", "Another structure of this formula, one from the Materials Project in space group R-3m, lies 30 meV per atom below the crystal.", "The magnetic order is undecided, since the lowest states are too close to rank with confidence.", "The gap depends on the order: in r²SCAN and on the same k-points, another state, with opposed spins and no net moment, has a gap that is 0.13 eV wider.", "The ground state leaves out spin–orbit coupling, which is strong on Rh, and can change or remove the moments, and with them the order and any gap."]}, "run_times": {"this_property": ["HSE06 single point (8 atoms, 4×4×4 k-mesh, spin-polarised): 16 s on 16 vCPUs (AMD EPYC)."]}}